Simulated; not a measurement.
{"formula": "Ta2Nb5Co6", "space_group": "R-3m", "property": "magnetic ground state among collinear orders", "method": {"name": "r²SCAN", "program": "dft", "known_error": "On metals of V to Ni other than oxides and halides in our tests, it told rightly whether a magnet has a net moment or is an antiferromagnet in 82 of 96, made strong magnets' net moments 14% too large on average, and gave moments to 13 of 22 that have no magnetic order. Its competing phases and elements may have used any of our builds. Put on one zero, their energies agreed within 0.13 meV per atom in nine of ten, but about one magnetic run in fifty ended in another state."}, "notes": ["The moments are spins alone, and a site's is that within a sphere whose radius is about 0.4 of its atom's shortest bond.", "A label such as Nb3 counts that element's sites, in the structure's order.", "The values with spin–orbit coupling rest on a further run, with no atom moved and the spins started along c. All the others leave it out.", "r²SCAN puts the magnetic metals Cr, Fe and Co too low in energy beside many of their compounds, so one that has been made can seem unstable, most of all where that element is among its competing phases.", "Plain r²SCAN's moments in the antiferromagnetic metals that we tested were about right where the measured ones are large, but 1 to 2 μB too high where those are about 2 μB or less. Plain r²SCAN also gives moments, small or large, to many metals that have no magnetic order."], "caution": "Some of these results are doubtful; see the notes after them.", "structure": {"cell": {"a": 4.944, "c": 26.409}, "sites": [["Ta", "6c", 0, 0, 0.4496], ["Nb", "3a", 0, 0, 0], ["Nb", "6c", 0, 0, 0.1654], ["Nb", "6c", 0, 0, 0.3456], ["Co", "18h", 0.1628, 0.8372, 0.7454]], "relaxed_in": "r²SCAN", "starting_structure": "a calculated one, made by putting other elements into a structure from the Materials Project or the Crystallography Open Database and relaxing it with the learned potential PET-OMat"}, "values": {"magnetic_order": "antiferromagnetic", "kind_of_order_is_decided_in_this_method": true, "net_moment_μB_per_formula_unit": 0.0, "site_moments_μB": {"Ta": [0.05, -0.05], "Nb3": [0.06, -0.06], "Co": [1.13, -1.13, 0.91, -0.91]}, "with_spin_orbit": {"sizes_of_spin_moments_μB": {"Co": {"from": 0.88, "to": 1.14}}}, "without_it_on_the_same_k_points": {"sizes_of_spin_moments_μB": {"Co": {"from": 0.9, "to": 1.14}}}, "list_of_orders": [{"order": "parallel spins (1.3 μB on Co)", "energy_meV_per_magnetic_atom": 0}, {"order": "spins opposed in none of the Co–Co pairs at 2.39 Å, none at 2.52 Å, all at 4.47 Å and none at 4.76 Å", "energy_meV_per_magnetic_atom": 5.4}, {"order": "spins opposed in none of the Co–Co pairs at 2.39 Å, none at 2.52 Å, all at 4.47 Å and all at 4.76 Å", "energy_meV_per_magnetic_atom": 9.2}, {"order": "spins opposed in none of the Co–Co pairs at 2.39 Å, none at 2.52 Å, none at 4.47 Å and all at 4.76 Å (1.3 μB on Co)", "energy_meV_per_magnetic_atom": 9.3}, {"order": "the ground state's order (spins opposed in 2/3 of the Co–Co pairs at 2.39 Å, 2/3 at 2.52 Å, 1/3 at 4.47 Å and all at 4.76 Å)", "energy_meV_per_magnetic_atom": 21}]}, "ground_state": {"method": "r²SCAN", "program": "dft", "energy_above_hull_meV_per_atom": 48}, "notes_on_the_results": {"notes": ["By their coarse meshes of k-points, the list's energies can be several meV off.", "Another structure of this formula, one from OQMD in space group R-3m too but with its atoms arranged differently, lies 9 meV per atom below the crystal.", "Spins are opposed in 2/3 of the Co–Co pairs at 2.42 Å and in 2/3 at 2.53 Å.", "This is the lowest state found from 12 collinear starts. The list's distances and energies, per Co, are from rougher runs with fewer k-points, on the structure relaxed from parallel spins. With the two compared states relaxed and with the full k-points, this state lies 6.2 meV per Co below parallel spins. The list leaves out further states, from +15.4 up.", "In its magnetic order, a distortion strains the crystal by up to 1.7% and shifts atoms by up to 0.01 Å, which is averaged out in the structure that is given."]}}